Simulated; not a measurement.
{"formula": "BaPd2SnS4", "space_group": "C2", "property": "spin–orbit splittings at the band edges", "method": {"name": "r²SCAN with spin–orbit coupling", "program": "dft", "known_error": "In our tests on 11 semiconductors with no atom heavier than tellurium, r²SCAN's split-off energies were typically 5% under the measured ones (in Carrier and Wei, arXiv:cond-mat/0403409), while its gaps are usually too narrow, and its spin splittings have had only one test against measurement (Sakano et al., arXiv:1205.3005)."}, "notes": ["The bands, and so the gap, were made self-consistent with spin–orbit coupling, with no atom moved.", "Coordinates of k are in the reciprocal axes of the conventional cell."], "values": {"r²SCAN_gap_without_the_coupling_eV": 0.82, "r²SCAN_gap_with_the_coupling_eV": 0.8, "valence_top_at": "near k = (0.93, 0, −0.54)", "conduction_bottom_at": "near k = (0.39, 0, −0.08)", "valence_spin_splitting_meV": 18, "valence_spin_splitting_coefficient_α_eV_Å": 0.21, "conduction_spin_splitting_meV": 47}, "structure": {"cell": {"a": 11.508, "b": 5.301, "c": 8.024, "beta": 131.22}, "sites": [["Ba", "2a", 0, 0, 0], ["Pd", "4c", 0.1499, 0.8403, 0.5613], ["Sn", "2b", 0, 0.4112, 0.5], ["S", "4c", 0.1198, 0.5213, 0.3249], ["S", "4c", 0.1815, 0.1311, 0.8094]], "relaxed_in": "r²SCAN", "starting_structure": "a calculated one from the Alexandria database"}, "ground_state": {"method": "r²SCAN", "program": "dft", "energy_above_hull_meV_per_atom": 105, "magnetic_order": "none"}, "notes_on_the_results": {"notes": ["Without the coupling, neither edge is a threefold level that lies clear of the other bands, so no split-off energy is given.", "Spins at the valence edge: the band's two branches lie 18 meV apart. The edge lies 0.085 Å⁻¹ from the zone-boundary point k = (1, 0, −0.5), where time reversal makes them meet, and 6.8 meV higher than the band there. Near that point they part by 2αk, with a linear coefficient α of 0.21 eV Å roughly along [1 0 0] and next to nothing across it. The edge's offset is partly in a direction with less splitting, and parts the levels only as 0.044 Å⁻¹ would at the largest α. The spins keep mostly to one axis, roughly along [0 0 1]. Their component along it makes up 94% of their squared length, with each direction of k weighted by its splitting squared. Rashba's pattern makes up 56% of the spins' squared length, with the same weights.", "Spins at the conduction edge: the band's two branches lie 47 meV apart, with their spins roughly along [1 0 3]. The edge is a valley away from the k-points at which time reversal makes them meet, so it has no linear coefficient. Of such points the band comes nearest to the edge at Γ, 120 meV higher, near which its branches part by 2αk, with α of 0.15 eV Å along [0 1 0], 0.10 along [2 0 −1], and next to nothing at right angles to both.", "The remaining notes are on the crystal's structure and ground state.", "At its size, the gap in r²SCAN is typically 20 to 40% too narrow, by our tests, and can be under half the real one."]}, "run_times": {"this_property": ["r²SCAN+SOC single point with band energies (8 atoms, 75 k-points, with a search for the band edges over many further k-points): 64 s on 16 vCPUs (Intel Xeon)."]}}